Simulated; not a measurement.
{"formula": "AgPS3", "space_group": "C2/m", "property": "core-level binding energy in X-ray photoemission", "of": {"line": "P 2p3/2"}, "method": {"name": "HSE06 without the valence electrons' spin–orbit coupling, with a core electron taken out of one atom in a supercell of 40 atoms, and the valence electrons relaxed (ΔSCF)", "program": "dft", "known_error": "In our tests without moments, this calculation in HSE06 missed 25 measured lines of B to Ti by 0.45 eV on average, mostly on the low side."}, "notes": ["The hole leaves the supercell charged. The DFT code adds 0.38 eV for its periodic images, with the electrons' permittivity of 5.0 to 6.5 that it gives in r²SCAN.", "Counted from the valence band's top, an energy tells as much of that top as of the atom's charge, and a spectrum that is counted from the Fermi level would lie higher.", "The energies are the calculation's own, with no measured line to set their scale. In the supercell, the DFT code's search for a lower state of the electrons was off. Satellites, vibrations and surfaces are left out.", "The remaining notes are on the crystal's structure and ground state.", "r²SCAN puts Cu's and Ag's filled d levels too high, so such a compound's gap is typically 0.6 to 1.1 eV too narrow, and can close."], "caution": "The crystal's structure or ground state is in some doubt; see the notes after the results.", "values": {"binding_energy_from_the_valence_band_top_eV": 131.19, "counted_from": "the valence band's top"}, "structure": {"cell": {"a": 11.604, "b": 7.022, "c": 7.064, "beta": 129.31}, "sites": [["Ag", "4g", 0, 0.23, 0], ["P", "4i", 0.1523, 0, 0.5886], ["S", "4h", 0, 0.2215, 0.5], ["S", "4i", 0.2, 0, 0.3601], ["S", "4i", 0.3227, 0, 0.9469]], "relaxed_in": "r²SCAN", "starting_structure": "a measured one from the Crystallography Open Database"}, "ground_state": {"method": "r²SCAN", "program": "dft", "energy_above_hull_meV_per_atom": 6, "magnetic_order": "none"}, "notes_on_the_results": {"notes": ["The same calculation in plain r²SCAN gives 133.35 eV. Part of that difference is the core's own, and alike in all of the element's crystals.", "The remaining notes are on the crystal's structure and ground state.", "Its volume ends 5% larger than in the measured structure from which it began, which is beyond the usual error."]}, "run_times": {"this_property": ["HSE06 single point (10 atoms, 48 k-points): 16 s on 16 vCPUs (AMD EPYC).", "r²SCAN DFPT permittivity and Born charges with their ground state (10 atoms, 84 k-points, further k-points of its own for the field's response): 14 s on 16 vCPUs (AMD EPYC).", "pydefect, image-charge correction: 2 s on 4 vCPUs (Intel Xeon).", "HSE06 ΔSCF core-level binding energy from a ground state and a spin-polarised core-hole run (40 atoms, 12 k-points): 13 min on 32 vCPUs (AMD EPYC).", "r²SCAN single point (10 atoms, 48 k-points): 8 s on 4 vCPUs (AMD EPYC).", "r²SCAN ΔSCF core-level binding energy from a ground state and a spin-polarised core-hole run (40 atoms, 12 k-points): 61 s on 16 vCPUs (AMD EPYC).", "Together these used 7.3 vCPU-hours."]}}